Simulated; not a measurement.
{"formula": "AgZn2Ga4", "space_group": "P1", "property": "Bader charges", "method": {"name": "r²SCAN, with Bader's analysis of the density", "program": "our DFT code", "known_error": "In our tests on over 100 crystals, our DFT code's and VASP's mean charges of an element differed by 0.01 e in the median, and by about 0.3 e at most, in perchlorates, where our DFT code's match a calculation with all the electrons."}, "notes": ["Sites are numbered by element in the order of the structure's list, and are given only where an element's atoms differ by 0.05 e or more.", "A Bader charge is not an oxidation state: in a salt it's usually smaller, and in an alloy it also counts how the atoms share the space.", "Our own script averages the atoms' charges, and gives any maximum of the density on a bond between two like atoms of a non-metal or metalloid to those atoms.", "Electrons between the atoms, as in an electride, count as an atom's unless the density has a maximum there."], "structure": {"cell": {"a": 5.895, "b": 6.551, "c": 6.971, "alpha": 77.89, "beta": 68.92, "gamma": 89.08}, "sites": [["Ag", "1a", 0, 0, 0], ["Ag", "1a", 0.344, 0.5092, 0.401], ["Zn", "1a", 0.1912, 0.804, 0.6678], ["Zn", "1a", 0.6734, 0.2362, 0.8549], ["Zn", "1a", 0.7126, 0.2819, 0.2036], ["Zn", "1a", 0.7421, 0.8971, 0.7523], ["Ga", "1a", -0.0095, 0.5946, 0.1893], ["Ga", "1a", 0.0546, 0.1484, 0.3888], ["Ga", "1a", 0.1594, 0.403, 0.8477], ["Ga", "1a", 0.3848, 0.9106, 0.1366], ["Ga", "1a", 0.4375, 0.1475, 0.6198], ["Ga", "1a", 0.4851, 0.5559, 0.9806], ["Ga", "1a", 0.6456, 0.8552, 0.3928], ["Ga", "1a", 0.8656, 0.5749, 0.6007]], "relaxed_in": "r²SCAN", "starting_structure": "a calculated one from the Alexandria database"}, "values": {"mean_charges_e": {"Ag": -0.29, "Zn": 0.02, "Ga": 0.06}, "charges_of_unlike_sites_e": {"Zn1": 0.08, "Zn2": -0.02, "Zn3": 0.07, "Zn4": -0.04, "Ga1": 0.08, "Ga2": 0.17, "Ga3": 0.06, "Ga4": 0.1, "Ga5": 0.03, "Ga6": 0.01, "Ga7": 0.0, "Ga8": 0.02}, "mean_basin_volumes_Å3": {"Ag": 19.6, "Zn": 15.5, "Ga": 18.0}}, "ground_state": {"method": "r²SCAN", "program": "our DFT code", "energy_above_hull_meV_per_atom": 104, "magnetic_order": "none"}, "run_times": {"this_property": ["Our DFT code, r²SCAN single point with Bader charges (14 atoms, 392 k-points): 93 s on 16 vCPUs (Intel Xeon)."]}}